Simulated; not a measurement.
{"formula": "PbRhH2F8", "space_group": "C2/m", "property": "Bader charges", "method": {"name": "r²SCAN+rVV10, with Bader's analysis of the density", "program": "our DFT code", "known_error": "In our tests on over 100 crystals, our DFT code's and VASP's mean charges of an element differed by 0.01 e in the median, and by about 0.3 e at most, in perchlorates, where our DFT code's match a calculation with all the electrons."}, "notes": ["Sites are numbered by element in the order of the structure's list, and are given only where an element's atoms differ by 0.05 e or more.", "A Bader charge is not an oxidation state: in a salt it's usually smaller, and in an alloy it also counts how the atoms share the space.", "Our own script averages the atoms' charges, and gives any maximum of the density on a bond between two like atoms of a non-metal or metalloid to those atoms.", "The values leave out spin–orbit coupling.", "The remaining notes are on the crystal's structure and ground state.", "Without a U, the gap in r²SCAN+rVV10 of a compound with moments on an open d shell can be several times too narrow.", "The magnetic orders were compared without spin–orbit coupling, which is strong on Rh, and can change which is lowest.", "r²SCAN+rVV10 can choose the wrong magnetic order, or give one to a crystal that really has none."], "values": {"mean_charges_e": {"Pb": 1.67, "Rh": 2.01, "H": 0.75, "F": -0.65}, "charges_of_unlike_sites_e": {"F1": -0.58, "F2": -0.78, "F3": -0.62}, "mean_basin_volumes_Å3": {"Pb": 22.5, "Rh": 10.5, "H": 0.9, "F": 14.3}}, "structure": {"cell": {"a": 8.268, "b": 5.32, "c": 7.03, "beta": 101.61}, "sites": [["Pb", "2a", 0, 0, 0], ["Rh", "2c", 0, 0, 0.5], ["H", "4i", 0.2909, 0, 0.768], ["F", "4i", 0.2343, 0, 0.5607], ["F", "4i", 0.3085, 0, 0.912], ["F", "8j", -0.0062, 0.2432, 0.296]], "relaxed_in": "r²SCAN+rVV10", "starting_structure": "a calculated one from the Alexandria database"}, "ground_state": {"method": "r²SCAN+rVV10", "program": "our DFT code", "energy_above_hull_meV_per_atom": 67, "magnetic_order": "antiferromagnetic"}, "run_times": {"this_property": ["Our DFT code, r²SCAN+rVV10 single point with Bader charges (24 atoms, 144 k-points, spin-polarised): 2.7 min on 16 vCPUs (Intel Xeon)."]}}